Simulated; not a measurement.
{"formula": "KBi3O4I2", "space_group": "Amm2", "property": "Bader charges", "method": {"name": "r²SCAN, with Bader's analysis of the density", "program": "our DFT code", "known_error": "In our tests on over 100 crystals, our DFT code's and VASP's mean charges of an element differed by 0.01 e in the median, and by about 0.3 e at most, in perchlorates, where our DFT code's match a calculation with all the electrons."}, "notes": ["A Bader charge is not an oxidation state: in a salt it's usually smaller, and in an alloy it also counts how the atoms share the space.", "Our own script averages the atoms' charges, and gives any maximum of the density on a bond between two like atoms of a non-metal or metalloid to those atoms.", "The values leave out spin–orbit coupling.", "The remaining notes are on the crystal's structure and ground state.", "With spin–orbit coupling a gap in r²SCAN is usually too narrow, so it needn't be nearer the real one than the gap without."], "caution": "The crystal's structure or ground state is in some doubt; see the notes after the results.", "values": {"mean_charges_e": {"K": 0.83, "Bi": 1.83, "O": -1.24, "I": -0.68}, "mean_basin_volumes_Å3": {"K": 18.6, "Bi": 21.4, "O": 14.6, "I": 43.8}}, "structure": {"cell": {"a": 5.727, "b": 5.721, "c": 13.949}, "sites": [["K", "2a", 0, 0, 0], ["Bi", "2a", 0, 0, 0.3078], ["Bi", "2b", 0.5, 0, 0.4611], ["Bi", "2b", 0.5, 0, 0.8076], ["O", "8f", 0.2631, 0.2363, 0.382], ["I", "2a", 0, 0, 0.6543], ["I", "2b", 0.5, 0, 0.1405]], "relaxed_in": "r²SCAN", "starting_structure": "a calculated one, made by putting other elements into a structure from the Materials Project or the Crystallography Open Database and relaxing it with the learned potential PET-OMat"}, "ground_state": {"method": "r²SCAN", "program": "our DFT code", "energy_above_hull_meV_per_atom": 17, "magnetic_order": "none"}, "notes_on_the_results": {"notes": ["The remaining notes are on the crystal's structure and ground state.", "Another structure of this formula, one built by analogy with a form of LiBi₃O₄I₂, in space group Cmcm, lies 6 meV per atom below the crystal.", "Without spin–orbit coupling, a wide gap in r²SCAN of an oxide of Bi is typically within about 10% of the measured edge of absorption."]}, "run_times": {"this_property": ["Our DFT code, r²SCAN single point with Bader charges (10 atoms, 160 k-points): 35 s on 4 vCPUs (Intel Xeon)."]}}